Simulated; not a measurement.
{"formula": "Sc3Zn7Ga2", "space_group": "R-3m", "property": "electric field gradients and quadrupole couplings", "method": {"name": "r²SCAN", "program": "dft", "known_error": "In our tests on 74 crystals, none a known magnet or with a U, 83 quadrupole couplings lay typically 10% from the measured ones, but small ones can be far off, and in four salts with nearly degenerate d orbitals Fe's Mössbauer splittings were mostly 1.6 to 3 times too large."}, "notes": ["The gradients are for atoms at rest. Vzz is the tensor's principal value of largest size. A coupling is the size of eQVzz/h, for the isotope's tabulated quadrupole moment Q (Stone, IAEA, INDC(NDS)-0833, 2021). A site's number counts its element's sites in the structure's order.", "The gradients are those of the magnetic state, whose order, uneven filling of the orbitals or slight distortion can give a site a gradient or an asymmetry that the structure's symmetry forbids. Where it makes a site's atoms differ, the largest is given. An NQR line leaves out the hyperfine field of that order, which would split it."], "caution": "Some of these results are doubtful; see the notes after them.", "values": {"sites": {"Sc1": {"Vzz_1e21_V_per_m2": 0.54, "asymmetry": 0.11, "isotope": "45Sc", "quadrupole_coupling_size_MHz": 2.87, "highest_NQR_line_MHz": 0.614}, "Sc2": {"Vzz_1e21_V_per_m2": 0.65, "asymmetry": 0.39, "isotope": "45Sc", "quadrupole_coupling_size_MHz": 3.44, "highest_NQR_line_MHz": 0.726}, "Zn1": {"Vzz_1e21_V_per_m2": 1.61, "asymmetry": 0.02, "isotope": "67Zn", "quadrupole_coupling_size_MHz": 4.74, "highest_NQR_line_MHz": 1.42}, "Zn2": {"Vzz_1e21_V_per_m2": 1.38, "asymmetry": 0.75, "isotope": "67Zn", "quadrupole_coupling_size_MHz": 4.07, "highest_NQR_line_MHz": 1.12}, "Ga": {"Vzz_1e21_V_per_m2": -3.83, "asymmetry": 0.03, "Vzz_axis": "along c", "isotope": "69Ga", "quadrupole_coupling_size_MHz": 15.8, "highest_NQR_line_MHz": 7.91}}}, "structure": {"cell": {"a": 5.235, "c": 24.862}, "sites": [["Sc", "3a", 0, 0, 0], ["Sc", "6c", 0, 0, 0.1422], ["Zn", "3b", 0, 0, 0.5], ["Zn", "18h", 0.1631, 0.8369, 0.2484], ["Ga", "6c", 0, 0, 0.3349]], "relaxed_in": "r²SCAN", "starting_structure": "a calculated one from the Alexandria database"}, "ground_state": {"method": "r²SCAN", "program": "dft", "energy_above_hull_meV_per_atom": 117, "magnetic_order": "antiferromagnetic", "kind_of_order_is_decided_in_this_method": false}, "notes_on_the_results": {"notes": ["By Löwdin's projections, Ga's p orbital along the axis of Vzz holds 1.19 electrons, and the two across it 0.94 each on average. These counts move charge from anions to cations, so they compare only between sites with like neighbours, and to about 0.03 electron. In our tests such counts followed large changes of a gradient, but not always those of about 10%.", "At Sc1, Sc2, Zn1 and Zn2, a coarser mesh of k-points may change the gradient by up to a quarter, or by 0.04 × 10²¹ V/m² where it is small.", "The remaining notes are on the crystal's structure and ground state.", "The magnetic order is undecided, since the lowest states are too close to rank with confidence. DFT often gives a metal weak moments that the real one lacks, so this one's may not be real."]}, "run_times": {"this_property": ["r²SCAN single point with electric field gradients, 2 runs (24 atoms, spin-polarised): 2.9 min (240 k-points) and 7.8 min (560 k-points) on 16 vCPUs (Intel Xeon).", "r²SCAN single point (24 atoms, 256 k-points, spin-polarised): 2.8 min on 16 vCPUs (Intel Xeon).", "Together these used 3.6 vCPU-hours."]}}